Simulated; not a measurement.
{"formula": "Au2GaSn8", "space_group": "C2/m", "property": "optical response and colour of a metal", "method": {"name": "r²SCAN", "program": "dft", "known_error": "In our tests on 21 metals, its reflectance near 633 nm missed the measured one by 4 percentage points in the median, but by 19 to 28 in copper, TiN and AuAl₂, and in an earlier test by 38 in VN."}, "notes": ["The spectrum is that of independent particles, without local fields or spin–orbit coupling. The free electrons' damping isn't calculated, but taken as 0.1 eV. The transitions between bands are smeared by 0.1 eV, and their lifetimes, which would smooth peaks and dips, are left out.", "A reflectance is a flat surface's at normal incidence, and the colour is that of its mirror reflection in daylight. They and ε are means over polarisations. The film is free-standing and has that mean ε, and the sunlight is AM1.5G. The sphere is far smaller than the wavelength, and a value for a range is a mean over photon energy.", "The lowest plasmon is taken as the first energy at which ε₁ rises through zero with an ε₂ under 2, or under 5 if that zero is sharp. The strongest peak of energy loss can lie far higher. Over 8 eV ε₁ often grazes zero, so the plasmon can be many eV wide, and another zero could have counted. Its energy hasn't been tested against measurement.", "The remaining notes are on the crystal's structure and ground state.", "r²SCAN puts grey tin, the reference for Sn, about 0.1 eV per atom too far below white tin, the metal (against the real difference in Mehl et al., arXiv:2010.07168). So a metal's formation energy can be about 0.1 eV too high for each Sn atom, as our fit to measured intermetallics also finds, with a wide scatter. That changes its energy above the hull only where elemental Sn is a competing phase."], "caution": "The crystal's structure or ground state is in some doubt; see the notes after the results.", "values": {"unscreened_plasma_energy_of_free_electrons_eV": 5.51, "least_unscreened_plasma_energy_over_polarisations_eV": 4.82, "polarisation_of_plasmon_and_onset": "in the direction in which the crystal conducts best", "lowest_plasmon_eV": 13.03, "interband_onset_eV": null, "reflectance_percent": {"450 nm": 74, "550 nm": 78, "633 nm": 81, "650 nm": 81}, "permittivity_at_633_nm": {"ε1": -27, "ε2": 20}, "interband_ε2": {"0.5 eV": 164, "0.75 eV": 115, "1 eV": 83, "1.25 eV": 61, "1.5 eV": 38, "2 eV": 19, "3 eV": 10, "5 eV": 3.6}, "plasmonic_quality_−ε1/ε2_at_633_nm": 1.4, "colour_CIELAB": {"L*": 91, "a*": 1, "b*": 3, "C*": 3}, "sunlight_absorbed_by_an_opaque_piece_percent": 20, "daylight_through_a_10_nm_film_percent": 18, "width_of_hyperbolic_range_eV": 0.0, "absorption_of_a_small_sphere_in_water_um2_per_um3": {"400 to 700 nm": 10, "700 to 1350 nm": 1.7}, "mean_interband_ε2_from_800_to_2500_nm": 86}, "structure": {"cell": {"a": 17.226, "b": 4.311, "c": 7.852, "beta": 80.41}, "sites": [["Au", "4i", 0.2868, 0, 0.2361], ["Ga", "2a", 0, 0, 0], ["Sn", "4i", 0.0693, 0, 0.3489], ["Sn", "4i", 0.1752, 0, 0.9888], ["Sn", "4i", 0.3074, 0, 0.5857], ["Sn", "4i", 0.4515, 0, 0.227]], "relaxed_in": "r²SCAN", "starting_structure": "a calculated one from the Alexandria database"}, "ground_state": {"method": "r²SCAN", "program": "dft", "energy_above_hull_meV_per_atom": 126, "magnetic_order": "none"}, "notes_on_the_results": {"notes": ["The free electrons' plasma energy is 5.51 eV (5.9 along b, 5.7 at 4° from a and 4.8 nearly perpendicular to the ab plane). The plasmon is given for light polarised in the direction in which the crystal conducts best. With the transitions between bands, the lowest plasmon lies at 13.03 eV, where that polarisation's ε₁ rises through zero and ε₂, with the free electrons' part, is 0.46.", "For light polarised in the direction in which the crystal conducts best, the ε₂ of the transitions between bands is already over 1 at 0.3 eV, the lowest energy that is looked at, so no onset is given. A clear window, in which it stays under 1 just above the plasmon, is looked for only where the plasmon lies under 5 eV.", "At 633 nm, depending on the polarisation, the reflectance runs from 78 to 86%, a contrast of 8 points.", "The absorption of a small sphere of it in water has no strong, clear peak between 0.5 and 5 eV, but rises to 115 μm² per μm³ by 5 eV. The sphere's plasmon needs ε₁ near −3.5 and a small ε₂.", "The remaining notes are on the crystal's structure and ground state.", "The crystal's relaxation moved far from the starting structure."]}, "run_times": {"this_property": ["r²SCAN single point with independent-particle optics (11 atoms, 240 k-points, 120-point k-mesh for the optics, 164 bands, k·p interpolation between the k-points): 76 s on 16 vCPUs (Intel Xeon)."]}}